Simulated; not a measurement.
{"formula": "SrHfF6", "space_group": "P2_1/c", "property": "electronic permittivity and Born charges", "method": {"name": "HSE06 perturbation theory, with the ions held, on the structure from r²SCAN", "program": "dft", "known_error": "In our tests of HSE06 on 19 crystals without moments, the electronic permittivity was typically 2% from the measured one, and at worst 35% too low."}, "notes": ["The indices and the reflectance, at normal incidence, hold well below the gap and above the vibrations, and the polarisability is by Clausius and Mossotti's relation. A single permittivity is a mean over directions, and the single index and the reflectance follow from the mean electronic permittivity. The principal indices are listed lowest first, and the birefringence is their spread.", "Tensors have x along a and y in the plane of a and b, and a Born tensor is that of the atom at its site's listed position, with a row for each direction of the field. An element's sites are numbered in the structure's order.", "The structure's stability wasn't tested in HSE06.", "The values leave out spin–orbit coupling.", "The remaining notes are on the crystal's structure and ground state.", "A real form can lie above another if it is made at high pressure or temperature. DFT can also misrank two forms, as r²SCAN puts rutile above anatase, and hcp Co above bcc.", "The gap of a halide in r²SCAN is typically 25 to 35% too narrow, by our tests."], "structure": {"cell": {"a": 5.983, "b": 6.031, "c": 14.378, "beta": 99.05}, "sites": [["Sr", "4e", 0.1498, 0.0975, 0.1384], ["Hf", "4e", 0.3248, 0.1363, 0.4021], ["F", "4e", 0.1031, 0.6041, 0.911], ["F", "4e", 0.1079, 0.2115, 0.7935], ["F", "4e", 0.1347, 0.1383, 0.9619], ["F", "4e", 0.405, 0.4988, 0.7836], ["F", "4e", 0.4127, 0.1067, 0.5534], ["F", "4e", 0.4281, 0.644, 0.5916]], "relaxed_in": "r²SCAN", "starting_structure": "a measured one from the Crystallography Open Database"}, "values": {"electronic_permittivity": 2.06, "refractive_index": 1.43, "principal_refractive_indices": [1.426, 1.428, 1.448], "birefringence": 0.022, "reflectance_below_the_gap": 0.032, "electronic_polarisability_Å3_per_formula_unit": 7.96, "electronic_permittivity_tensor": [[2.04, 0, 0.02], [0, 2.04, 0], [0.02, 0, 2.09]], "born_charges_e": [{"site": "Sr", "mean": 2.52, "tensor": [[2.44, -0.12, 0], [-0.11, 2.46, -0.03], [0.06, -0.01, 2.67]]}, {"site": "Hf", "mean": 4.39, "tensor": [[4.38, 0.08, 0.18], [0.08, 4.35, -0.07], [0.12, -0.05, 4.45]]}, {"site": "F1", "mean": -1.18, "tensor": [[-1.35, 0.78, -0.06], [0.75, -1.48, 0.05], [-0.05, 0.05, -0.71]]}, {"site": "F2", "mean": -1.12, "tensor": [[-0.96, -0.34, -0.26], [-0.35, -0.97, -0.16], [-0.26, -0.14, -1.43]]}, {"site": "F3", "mean": -1.17, "tensor": [[-1.15, -0.52, 0.18], [-0.53, -1.2, 0.2], [0.2, 0.22, -1.17]]}, {"site": "F4", "mean": -1.11, "tensor": [[-0.83, -0.18, 0.16], [-0.18, -0.8, 0.28], [0.14, 0.26, -1.69]]}, {"site": "F5", "mean": -1.15, "tensor": [[-1.02, 0.42, -0.25], [0.41, -1.01, 0.23], [-0.26, 0.26, -1.43]]}, {"site": "F6", "mean": -1.18, "tensor": [[-1.5, -0.76, 0.06], [-0.8, -1.35, 0.06], [0.06, 0.06, -0.69]]}]}, "ground_state": {"method": "r²SCAN", "program": "dft", "energy_above_hull_meV_per_atom": 15, "magnetic_order": "none"}, "notes_on_the_results": {"notes": ["The remaining notes are on the crystal's structure and ground state.", "The crystal lies 15 meV per atom above another structure of this formula, one from OQMD in space group Cmme."]}, "run_times": {"this_property": ["HSE06 single point (32 atoms, 9 k-points): 25 s on 16 vCPUs (AMD EPYC).", "HSE06 DFPT permittivity and Born charges with their ground state (32 atoms, 9 k-points, further k-points of its own for the field's response): 1.8 min on 32 vCPUs (AMD EPYC).", "Together these used 63 vCPU-minutes."]}}